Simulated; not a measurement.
{"material": "amorphous SiO₂/largely crystalline HfO₂ with an oxide layer of 75% La and 25% Rb", "family": "dipole layers between amorphous silica and largely crystalline hafnia", "design": {"dopant": "Rb", "codopant": "La", "share": 75}, "added_cations_1e14_per_cm2": {"La": 5.44, "Rb": 1.81}, "method": "Learned potentials made this structure. NEP89 quenched the two films, and PET-MAD relaxed them, and then, with every mass set to 25 u, melted the middle of the stack at 5000 K, held it at 3200 K for 4.5 ps, cooled it to 1400 K in 9 ps and then to 100 K, and relaxed it. r²SCAN at 500 eV (PAW, Γ point, dipole correction) then relaxed it for up to 12 steps, towards 0.12 eV/Å. Atoms tagged 0 stayed where the potentials put them, and those tagged 2 moved as one body. The undoped stacks' and crystalline oxides' values were calculated beforehand in the DFT code, with the same PAW files. A threshold shift is the vacuum step of a blank, which is the same stack with a layer of HfO₂, less this stack's.", "check_against_measurements": "This method missed its check: for six elements, differences between mean shifts were 0.32 V off, where 0.25 was allowed and predicting no change gives 0.44. That supports a large change's direction, and not its size. The other quantities are unchecked. No measured shift was compared for Rb.", "limits": "There is no silicon channel, gate metal or fixed charge, and the layer was put at the interface by hand. The potentials have no explicit long-range electrostatics. PET-MAD's energies favour large dipoles more than r²SCAN's do, so it probably exaggerates differences between layers. The slab's free faces can set its gap. The melt's height is fixed by an assumed volume for each oxide, which the added thickness mostly repeats.", "note": "This is one small glass. Its step scatters from glass to glass by 0.6 to 1.2 V, depending on the layer, so only the mean of many is a prediction. A state's shares are as the DFT code divides it among the atoms, and another division would give other shares.", "zero_of_the_shifts": "The blank only adds HfO₂ to HfO₂, which should shift nothing, yet its vacuum step lies 0.26 ± 0.05 V from that of the stack with no layer, for an unknown cause. So the zero of these shifts is unsure by about that much, and those from the blank were mostly more negative than the measured ones.", "threshold_shift_of_all_cells_V": {"mean": -1.153, "standard_error": 0.085, "cells": 126, "mean_from_the_stack_with_no_layer": -0.885}, "r2SCAN": {"vacuum_step_hafnia_less_silica_eV": -1.009, "slab_gap_eV": 3.401, "highest_filled_state_shares": {"Si": 0.06, "O": 0.92, "Hf": 0.0, "La": 0.0, "Rb": 0.01}, "lowest_empty_state_shares": {"Si": 0.0, "O": 0.15, "Hf": 0.1, "La": 0.75, "Rb": 0.0}, "threshold_shift_V": -0.904, "largest_force_left_eV_per_angstrom": 0.092, "dopants": {"La": {"effective_coordination_number": 5.33, "oxygen_bond_angstrom": 2.441, "share_of_its_oxygens_on_Si": 0.52, "share_of_its_oxygens_on_Hf": 0.65}, "Rb": {"effective_coordination_number": 7.06, "oxygen_bond_angstrom": 2.907, "share_of_its_oxygens_on_Si": 0.94, "share_of_its_oxygens_on_Hf": 0.19}}, "Si_O_Si_bridges": 40, "oxygens_on_one_Si": 16, "O_O_bonds": 0}, "structure_from_the_learned_potentials": {"cell_angstrom": [10.5, 10.5, 29.0], "elements": "Si Si O O O O Si Si O Si Si Si O O Si O O O O O Si Si Si O Si Si O O Si Si O Si O O O O O Si Si O O O O O O O O O O O Si O Si O O O Si O O O Si O O O O O O O O Si Si O O O O O O O O Hf Hf O Hf Hf O O Hf O O Hf Hf O O O Hf O O O O O O O Hf O O Hf Hf Hf Hf O O Hf Hf O O O Hf Hf O O O O O O Hf O O Hf Hf O O O O Hf O O Hf O O O Hf O Hf O O La Rb O O La La La O O O La O O O La O Rb", "tags": "010100010111011111010101011000001110111100011011101101011010000110011010122222112222222112211212121211111112222112212221112122121212211111221111111111111111111111", "positions_angstrom": [[0.085, 1.847, 6.079], [0.992, 8.012, 9.1], [5.733, 1.923, 8.741], [10.252, 2.907, 12.52], [9.48, 2.924, 5.447], [9.494, 8.159, 6.018], [8.336, 3.964, 6.074], [1.392, 8.192, 12.196], [6.788, 7.422, 5.789], [3.357, 3.852, 11.049], [6.898, 2.249, 9.843], [4.695, 1.229, 11.85], [6.843, 3.628, 5.5], [4.739, 8.504, 12.293], [4.989, 9.103, 10.817], [1.754, 4.086, 11.224], [6.529, 9.565, 10.664], [10.332, 8.063, 12.62], [8.656, 5.58, 5.97], [7.716, 4.401, 12.645], [0.212, 9.227, 6.37], [0.175, 3.807, 11.263], [4.4, 2.756, 8.346], [9.75, 5.136, 11.303], [8.275, 7.118, 6.45], [8.75, 7.269, 9.542], [1.374, 8.602, 10.588], [4.267, 8.167, 5.007], [3.259, 9.254, 5.758], [3.869, 7.798, 8.126], [1.657, 8.867, 5.646], [5.261, 3.991, 5.761], [9.499, 8.8, 15.053], [7.786, 6.335, 10.471], [2.046, 6.733, 12.516], [4.216, 2.88, 5.136], [4.177, 0.073, 10.811], [10.406, 1.383, 15.841], [8.019, 9.598, 11.302], [3.458, 3.154, 9.556], [1.594, 2.156, 5.53], [10.28, 0.24, 5.883], [2.362, 7.375, 8.554], [4.624, 8.179, 9.524], [2.124, 9.312, 13.114], [8.092, 7.309, 8.071], [8.241, 1.625, 9.141], [3.616, 2.453, 12.016], [7.443, 3.758, 10.182], [3.715, 9.208, 7.328], [8.114, 4.897, 11.19], [8.874, 8.715, 10.237], [5.203, 6.975, 5.686], [4.397, 4.955, 11.282], [8.313, 3.641, 7.655], [7.903, 8.934, 12.808], [9.084, 8.148, 13.624], [0.012, 2.103, 7.68], [10.325, 6.899, 9.236], [4.516, 6.73, 7.126], [3.172, 1.799, 5.806], [5.078, 5.465, 5.061], [3.427, 1.845, 7.418], [0.922, 6.324, 14.905], [10.231, 3.224, 9.787], [3.462, 0.288, 5.25], [4.916, 3.97, 7.373], [9.944, 2.807, 16.557], [6.165, 1.797, 11.292], [9.313, 2.744, 8.548], [2.324, 6.206, 14.063], [0.502, 9.185, 7.988], [5.686, 2.222, 19.706], [4.355, 4.3, 22.18], [1.879, 2.545, 23.938], [4.688, 6.05, 23.992], [9.938, 2.543, 23.992], [1.879, 6.048, 23.938], [1.335, 1.744, 15.184], [9.344, 2.51, 18.416], [3.245, 9.547, 22.465], [7.128, 9.549, 23.936], [5.833, 7.796, 23.566], [0.581, 4.292, 23.567], [4.355, 0.798, 22.181], [1.827, 7.798, 21.979], [0.58, 7.794, 23.566], [4.729, 3.217, 16.686], [0.65, 6.194, 19.969], [0.584, 0.793, 23.568], [8.496, 9.546, 22.464], [7.586, 3.622, 18.072], [7.212, 4.092, 15.196], [9.608, 0.795, 22.18], [2.037, 0.729, 19.891], [7.078, 7.794, 21.979], [2.984, 10.08, 15.714], [1.879, 9.545, 23.938], [8.379, 9.743, 20.366], [7.129, 6.049, 23.939], [0.667, 9.721, 19.831], [3.121, 9.526, 20.388], [6.909, 3.976, 19.95], [9.978, 4.353, 18.915], [8.208, 0.739, 18.292], [9.413, 6.339, 18.652], [1.27, 4.189, 19.864], [3.244, 6.05, 22.465], [5.83, 0.796, 23.567], [4.687, 9.546, 23.992], [7.125, 2.545, 23.936], [1.883, 7.85, 19.745], [9.539, 9.635, 18.663], [9.938, 6.044, 23.99], [1.828, 4.297, 21.982], [5.98, 6.456, 17.163], [8.494, 2.543, 22.466], [8.495, 6.044, 22.464], [4.685, 2.55, 23.993], [5.702, 9.71, 18.835], [2.936, 2.598, 20.379], [3.15, 8.269, 18.04], [9.605, 4.292, 22.181], [8.253, 2.456, 20.341], [3.245, 2.549, 22.464], [7.077, 0.796, 21.98], [3.339, 1.01, 18.244], [5.83, 4.298, 23.568], [3.994, 9.241, 14.084], [7.075, 4.298, 21.982], [7.872, 5.856, 20.024], [1.828, 0.799, 21.98], [9.606, 7.795, 22.178], [6.316, 4.506, 16.818], [9.24, 1.055, 14.804], [5.27, 4.695, 19.04], [6.889, 0.555, 19.822], [0.021, 0.221, 17.067], [4.356, 7.798, 22.178], [9.938, 9.544, 23.991], [4.182, 9.792, 17.362], [3.328, 6.444, 20.282], [4.049, 3.019, 18.612], [8.877, 5.935, 16.805], [2.457, 4.182, 18.354], [7.406, 7.953, 16.137], [1.434, 0.877, 10.013], [8.279, 8.12, 18.279], [8.335, 6.794, 14.106], [3.26, 2.561, 14.694], [8.167, 2.002, 13.12], [9.393, 4.842, 14.782], [3.287, 7.399, 14.709], [0.324, 7.906, 18.13], [5.366, 9.212, 15.756], [1.158, 8.513, 15.936], [2.963, 4.736, 14.175], [8.677, 0.52, 11.515], [4.752, 0.678, 13.386], [5.424, 7.175, 19.488], [0.533, 2.122, 19.505], [5.617, 6.004, 13.256]]}, "structure_after_r2SCAN": {"cell_angstrom": [10.5, 10.5, 29.0], "elements": "Si Si O O O O Si Si O Si Si Si O O Si O O O O O Si Si Si O Si Si O O Si Si O Si O O O O O Si Si O O O O O O O O O O O Si O Si O O O Si O O O Si O O O O O O O O Si Si O O O O O O O O Hf Hf O Hf Hf O O Hf O O Hf Hf O O O Hf O O O O O O O Hf O O Hf Hf Hf Hf O O Hf Hf O O O Hf Hf O O O O O O Hf O O Hf Hf O O O O Hf O O Hf O O O Hf O Hf O O La Rb O O La La La O O O La O O O La O Rb", "tags": "010100010111011111010101011000001110111100011011101101011010000110011010122222112222222112211212121211111112222112212221112122121212211111221111111111111111111111", "positions_angstrom": [[0.085, 1.847, 6.079], [1.005, 8.034, 9.091], [5.733, 1.923, 8.741], [10.166, 3.053, 12.595], [9.48, 2.924, 5.447], [9.494, 8.159, 6.018], [8.336, 3.964, 6.074], [1.417, 8.199, 12.13], [6.788, 7.422, 5.789], [3.316, 3.886, 11.007], [6.907, 2.274, 9.817], [4.673, 1.28, 11.788], [6.843, 3.628, 5.5], [4.774, 8.566, 12.226], [5.002, 9.17, 10.75], [1.713, 4.079, 11.217], [6.522, 9.674, 10.573], [10.338, 8.03, 12.46], [8.656, 5.58, 5.97], [7.679, 4.478, 12.57], [0.212, 9.227, 6.37], [0.131, 3.832, 11.272], [4.4, 2.756, 8.346], [9.731, 5.174, 11.214], [8.275, 7.118, 6.45], [8.756, 7.344, 9.534], [1.426, 8.664, 10.544], [4.267, 8.167, 5.007], [3.259, 9.254, 5.758], [3.869, 7.798, 8.126], [1.657, 8.867, 5.646], [5.261, 3.991, 5.761], [9.558, 8.85, 14.875], [7.777, 6.421, 10.461], [2.094, 6.75, 12.43], [4.216, 2.88, 5.136], [4.16, 0.124, 10.751], [10.283, 1.405, 15.663], [8.014, 9.722, 11.209], [3.429, 3.153, 9.534], [1.594, 2.156, 5.53], [10.28, 0.24, 5.883], [2.362, 7.375, 8.554], [4.641, 8.196, 9.505], [2.103, 9.313, 13.087], [8.092, 7.309, 8.071], [8.224, 1.628, 9.094], [3.59, 2.492, 11.974], [7.447, 3.792, 10.129], [3.715, 9.208, 7.328], [8.098, 4.957, 11.121], [8.869, 8.828, 10.152], [5.203, 6.975, 5.686], [4.344, 5.005, 11.193], [8.313, 3.641, 7.655], [7.931, 9.021, 12.69], [9.104, 8.194, 13.466], [0.012, 2.103, 7.68], [10.326, 6.942, 9.26], [4.516, 6.73, 7.126], [3.172, 1.799, 5.806], [5.078, 5.465, 5.061], [3.427, 1.845, 7.418], [0.95, 6.388, 14.795], [10.205, 3.177, 9.822], [3.462, 0.288, 5.25], [4.916, 3.97, 7.373], [9.919, 2.876, 16.353], [6.128, 1.875, 11.261], [9.313, 2.744, 8.548], [2.364, 6.234, 13.986], [0.502, 9.185, 7.988], [5.629, 2.361, 19.511], [4.292, 4.455, 21.978], [1.815, 2.7, 23.736], [4.624, 6.205, 23.79], [9.874, 2.698, 23.79], [1.815, 6.202, 23.736], [1.171, 1.678, 14.902], [9.293, 2.658, 18.216], [3.181, 9.702, 22.263], [7.064, 9.704, 23.734], [5.769, 7.951, 23.364], [0.517, 4.447, 23.365], [4.291, 0.953, 21.979], [1.764, 7.953, 21.777], [0.516, 7.948, 23.364], [4.668, 3.25, 16.505], [0.615, 6.322, 19.788], [0.52, 0.948, 23.366], [8.432, 9.701, 22.263], [7.542, 3.767, 17.873], [7.212, 4.087, 15.06], [9.544, 0.949, 21.978], [1.965, 0.871, 19.696], [7.014, 7.948, 21.777], [3.002, 10.236, 15.546], [1.815, 9.7, 23.736], [8.321, 9.89, 20.177], [7.066, 6.204, 23.737], [0.616, 9.852, 19.657], [3.069, 9.683, 20.19], [6.85, 4.117, 19.747], [9.933, 4.488, 18.723], [8.171, 0.885, 18.112], [9.385, 6.473, 18.47], [1.221, 4.323, 19.666], [3.18, 6.204, 22.263], [5.766, 0.951, 23.365], [4.623, 9.701, 23.79], [7.062, 2.7, 23.735], [1.842, 7.99, 19.553], [9.491, 9.761, 18.489], [9.874, 6.199, 23.788], [1.764, 4.451, 21.78], [5.966, 6.531, 16.926], [8.431, 2.698, 22.264], [8.431, 6.199, 22.262], [4.621, 2.705, 23.791], [5.675, 9.851, 18.649], [2.87, 2.746, 20.183], [3.112, 8.42, 17.849], [9.542, 4.447, 21.979], [8.194, 2.606, 20.144], [3.181, 2.704, 22.263], [7.014, 0.95, 21.778], [3.27, 1.149, 18.062], [5.766, 4.452, 23.366], [4.024, 9.278, 14.003], [7.011, 4.453, 21.78], [7.807, 5.994, 19.818], [1.764, 0.954, 21.778], [9.542, 7.95, 21.976], [6.232, 4.566, 16.605], [9.007, 1.055, 14.77], [5.212, 4.82, 18.82], [6.85, 0.71, 19.628], [-0.022, 0.283, 16.899], [4.292, 7.953, 21.976], [9.874, 9.699, 23.79], [4.156, 9.947, 17.215], [3.294, 6.594, 20.083], [3.986, 3.151, 18.43], [8.905, 6.071, 16.625], [2.399, 4.322, 18.152], [7.411, 8.046, 15.95], [1.441, 0.908, 9.991], [8.234, 8.239, 18.103], [8.314, 6.866, 13.946], [3.146, 2.52, 14.591], [8.009, 2.103, 13.115], [9.421, 4.934, 14.623], [3.339, 7.425, 14.623], [0.291, 8.036, 17.97], [5.36, 9.298, 15.637], [1.18, 8.606, 15.793], [2.975, 4.753, 14.097], [8.6, 0.67, 11.455], [4.759, 0.729, 13.316], [5.388, 7.302, 19.235], [0.47, 2.252, 19.304], [5.588, 6.054, 13.13]]}, "run_times": ["melt and quench of 2 cells with the learned potential PET-MAD, 64 runs (162 atoms): 1,971 to 5,144 s each on 4 vCPUs (AMD EPYC, Intel Xeon).", "r²SCAN relaxation, 126 runs (162 atoms): 99 to 1,410 s each on 16 vCPUs (AMD EPYC, Intel Xeon).", "HSE06 single point, 4 runs (162 atoms): 381 to 1,614 s each on 16 vCPUs (AMD EPYC, Intel Xeon)."]}